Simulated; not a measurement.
{"formula": "ZrTeSeS", "space_group": "P2_1/m", "property": "plasma frequency and Fermi velocity", "method": {"name": "r²SCAN+rVV10", "program": "The DFT code and BoltzTraP2 26.3.1", "known_error": "In our tests on 28 metals, its plasma frequencies missed the measured ones by 13% in the median and were mostly too high, most of all in the magnets Fe and FeSn, at 1.7 and 2.6 times the measured."}, "notes": ["BoltzTraP2 interpolated the bands from 5928 irreducible k-points. The sums over the Fermi surface are at 300 K, without spin–orbit coupling. The plasma frequency is Drude's, unscreened. All electrons are taken to have one mean free path λ, which isn't calculated. Correlations that make electrons heavier are left out."], "caution": "Some of these results are doubtful; see the notes after them.", "values": {"plasma_frequency_eV": 0.81, "rms_fermi_velocity_1e5_m_per_s": 3.24, "resistivity_times_mean_free_path_1e-16_ohm_m2": 295, "lowest_plasma_frequency_eV": 0.34, "highest_plasma_frequency_eV": 1.17, "resistivity_times_mean_free_path_along_best_axis_1e-16_ohm_m2": 203, "resistivity_times_mean_free_path_along_worst_axis_1e-16_ohm_m2": 877}, "structure": {"cell": {"a": 5.348, "b": 3.793, "c": 9.842, "beta": 100.53}, "sites": [["Zr", "2e", 0.209, 0.25, 0.3605], ["Te", "2e", 0.6371, 0.25, 0.8473], ["Se", "2e", 0.089, 0.25, 0.7935], ["S", "2e", 0.73, 0.25, 0.455]], "relaxed_in": "r²SCAN+rVV10", "starting_structure": "a calculated one from the Open Quantum Materials Database"}, "ground_state": {"method": "r²SCAN+rVV10", "program": "dft", "energy_above_hull_meV_per_atom": 53, "magnetic_order": "none"}, "notes_on_the_results": {"notes": ["The plasma frequency is 1.17 eV along a, 0.70 along b and 0.34 normal to the ab plane, with a root mean square of 0.81. On their own k-mesh, these sums have 0.059 states per eV and atom at the Fermi level.", "The resistivity times λ is 203 × 10⁻¹⁶ Ω m² along a, 244 along b and 877 normal to the ab plane, with a harmonic mean of 295.", "In this method it has few carriers, whose number rests on a slight overlap of the bands, so these figures are only rough.", "The remaining notes are on the crystal's structure and ground state.", "The ground state's bands, in r²SCAN+rVV10, touch or overlap only slightly, and that functional can close a real gap."]}, "run_times": {"this_property": ["r²SCAN+rVV10 single point with band energies, 12 runs (8 atoms, 252 k-points): from 8 s (bands at 116 k-points) to 39 s (bands at 1,976 k-points) on 16 vCPUs (AMD EPYC), summing to 3.9 min.", "BoltzTraP2, band interpolation and Boltzmann transport, 4 runs (8 atoms, 4 bands): from 3 s (116 irreducible k-points) to 18 s (2,178 irreducible k-points) on 4 vCPUs (Intel Xeon), summing to 29 s.", "BoltzTraP2, band interpolation and Boltzmann transport (8 atoms, 4 bands, 5,928 irreducible k-points): 78 s on 32 vCPUs (AMD EPYC).", "Together these used 1.8 vCPU-hours."]}}